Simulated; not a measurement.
{"formula": "Sr4Ta2O9", "space_group": "P2_1/c", "property": "band gap", "method": {"name": "HSE06, without phonons or spin–orbit coupling, but for the values that name the coupling", "program": "dft"}, "notes": ["The change that spin–orbit coupling makes to the gap is from HSE06 made self-consistent with it."], "values": {"band_gap_eV": 5.3, "gap_type": "direct", "valence_top_at": "Γ", "conduction_bottom_at": "Γ", "least_direct_gap_eV": 5.3, "band_gap_with_spin_orbit_eV": 5.26, "least_direct_gap_with_spin_orbit_eV": 5.26}, "measured": ["Measured on Sr4Ta2O9 (cubic): band gap 4.81 eV (powder)."], "structure": {"cell": {"a": 10.125, "b": 5.775, "c": 17.774, "beta": 124.05}, "sites": [["Sr", "2a", 0, 0, 0], ["Sr", "2d", 0.5, 0, 0.5], ["Sr", "4e", 0.0483, 0.0167, 0.3962], ["Sr", "4e", 0.2746, 0.0016, 0.2657], ["Sr", "4e", 0.3896, 0.0132, 0.0789], ["Ta", "4e", 0.1711, 0.5072, 0.3337], ["Ta", "4e", 0.3352, 0.5102, 0.1671], ["O", "4e", 0.0349, 0.7127, 0.7512], ["O", "4e", 0.1132, 0.5963, 0.4155], ["O", "4e", 0.1781, 0.1693, 0.5642], ["O", "4e", 0.2034, 0.7167, 0.6276], ["O", "4e", 0.2342, 0.0666, 0.7402], ["O", "4e", 0.2653, 0.2257, 0.3993], ["O", "4e", 0.3634, 0.6817, 0.3962], ["O", "4e", 0.4382, 0.5988, 0.1082], ["O", "4e", 0.4818, 0.2253, 0.2241]], "relaxed_in": "r²SCAN", "starting_structure": "a calculated one from the Alexandria database"}, "ground_state": {"method": "r²SCAN", "program": "dft", "energy_above_hull_meV_per_atom": 0, "band_gap_eV": 4.24, "band_gap_with_spin_orbit_eV": 4.19, "magnetic_order": "none"}, "notes_on_the_results": {"on_the_method": {"known_error": "In our tests on 35 oxides of early transition metals to which it gave over 4 eV, HSE06's gap was always wider than the measured one, mostly an edge of absorption, by 1.0 eV on average."}}, "run_times": {"this_property": ["HSE06 single point with band energies (60 atoms, 8 k-points, bands at 6 k-points): 54 s on 32 vCPUs (AMD EPYC).", "HSE06 single point (60 atoms, 6 k-points): 27 s on 32 vCPUs (AMD EPYC).", "HSE06+SOC single point (60 atoms, 6 k-points): 2.4 min on 32 vCPUs (AMD EPYC).", "Together these used 2.0 vCPU-hours."]}}